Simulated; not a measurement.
{"formula": "In4AsP3", "space_group": "P-43m", "property": "thermal expansion", "method": {"name": "the quasi-harmonic approximation to first order (Grüneisen's relation), by finite displacements in r²SCAN+rVV10", "program": "The DFT code for the forces and stresses, with our own scripts for the phonons and their sums", "known_error": "In our test of r²SCAN on 31 insulators without moments, mostly simple and all bonded in three dimensions, the mean coefficient near 300 K was typically 9% from the measured one, and nine in ten were within 20%."}, "notes": ["The phonons are frozen waves at 5 special wavevectors, in supercells of up to 32 atoms, with the crystal pulled and pushed by up to 0.8%.", "The modes and the stiffness are kept as at 0 K, so above 300 K a real crystal's coefficient usually rises further than these do.", "The full quasi-harmonic approximation, which lets the crystal soften as it swells and here, as a simplification, takes each frequency as a straight line in the strain, tends to overshoot in insulators.", "The listed modes are at the volume of 0 K, and their Grüneisen parameters are for pressure from all sides. A single mode's is less sure than a group's, above all at a low frequency.", "Left out are defects, melting and other changes of phase, and any anharmonicity beyond the modes' shift with strain.", "A mean coefficient is over the directions, and at one temperature unless a range is named. The bulk moduli are Reuss's bound. Those at 0 and 300 K are the static lattice's at those temperatures' volumes, so they have only the softening that comes from swelling. The modes are grouped by frequency, and their Grüneisen parameters are weighted by heat capacity. Those, the thermal pressures and any compliances are at the volume of 0 K with zero-point motion, and the mean coefficient is the thermal pressure over three times the modulus there.", "Wavevectors q are in the reciprocal axes of the conventional cell."], "caution": "The crystal's structure or ground state is in some doubt; see the notes after the results.", "values": {"mean_linear_expansion_at_300_K_1e-6_per_K": 4.6, "mean_linear_expansion_by_temperature_1e-6_per_K": {"100 K": 1.3, "200 K": 3.8, "300 K": 4.6, "400 K": 5.0, "500 K": 5.2, "700 K": 5.3, "1000 K": 5.4, "1300 K": 5.4}, "mean_linear_expansion_from_300_to_1000_K_1e-6_per_K": 5.2, "fully_quasi_harmonic_expansion_at_300_K_1e-6_per_K": 4.7, "mean_gruneisen_parameter_at_300_K": 0.64, "mean_frequency_by_third_of_the_modes_cm-1": {"lowest": 66, "middle": 191, "highest": 317}, "gruneisen_parameter_by_third_of_the_modes": {"lowest": -0.5, "middle": 1.2, "highest": 1.4}, "part_of_mean_expansion_by_third_of_the_modes_1e-6_per_K": {"lowest": -1.2, "middle": 2.9, "highest": 3.0}, "thermal_pressure_at_300_K_MPa_per_K": 0.93, "zero_point_swelling_percent_of_volume": 0.36, "volume_at_300_K_Å3_per_atom": 26.27, "density_at_300_K_g_per_cm3": 4.96, "static_bulk_modulus_GPa": 68, "bulk_modulus_at_0_K_GPa": 67, "bulk_modulus_at_300_K_GPa": 66, "heat_capacity_at_constant_pressure_at_300_K_J_per_K_mol_atoms": 22.9, "specific_heat_at_300_K_J_per_g_K": 0.292, "calculated_wavevectors": [{"at": "q = (1/4, 0, 0)", "percent_of_zone": 12.5, "modes_as_cm-1_and_gruneisen_parameter": [[37, -0.1], [37, -0.1], [60, 1.2], [62, -1.3], [62, -1.3], [71, -0.8], [71, -0.8], [75, -0.7], [80, -0.6], [159, 1.1], [166, 1.1], [167, 1.1], [219, 1.41], [219, 1.41], [229, 1.37], [299, 1.37], [299, 1.37], [307, 1.46], [307, 1.46], [314, 1.47], [322, 1.33], [327, 1.37], [327, 1.37], [332, 1.18]]}, {"at": "q = (1/4, 1/4, 0)", "percent_of_zone": 25.0, "modes_as_cm-1_and_gruneisen_parameter": [[37, -0.6], [52, 0.0], [64, -1.3], [67, -0.7], [71, -0.6], [75, -0.4], [76, -0.5], [86, 0.6], [89, 0.4], [152, 1.1], [152, 1.1], [161, 1.1], [219, 1.41], [221, 1.39], [225, 1.38], [300, 1.36], [301, 1.38], [305, 1.47], [306, 1.42], [310, 1.46], [325, 1.32], [327, 1.34], [327, 1.33], [335, 1.28]]}, {"at": "q = (1/2, 1/4, 0)", "percent_of_zone": 25.0, "modes_as_cm-1_and_gruneisen_parameter": [[57, -0.5], [58, -0.5], [68, -0.3], [68, -0.2], [71, -0.4], [72, -0.3], [87, -0.1], [92, 0.0], [119, 1.1], [123, 1.1], [149, 1.2], [150, 1.1], [219, 1.41], [219, 1.41], [226, 1.38], [299, 1.38], [300, 1.39], [304, 1.42], [305, 1.47], [310, 1.44], [326, 1.32], [327, 1.28], [331, 1.36], [335, 1.31]]}, {"at": "q = (1/2, 1/4, 1/4)", "percent_of_zone": 25.0, "modes_as_cm-1_and_gruneisen_parameter": [[52, -1.2], [56, -1.0], [61, -0.5], [65, -0.1], [66, -0.7], [67, -0.5], [81, -0.1], [85, 0.0], [132, 1.0], [136, 1.0], [149, 1.0], [151, 1.0], [220, 1.43], [222, 1.4], [225, 1.39], [301, 1.39], [301, 1.39], [304, 1.46], [304, 1.45], [308, 1.43], [323, 1.3], [324, 1.32], [329, 1.36], [334, 1.32]]}, {"at": "q = (1/2, 1/2, 1/4)", "percent_of_zone": 12.5, "modes_as_cm-1_and_gruneisen_parameter": [[53, -1.3], [53, -1.3], [56, -1.1], [57, -1.1], [65, -0.3], [69, -0.3], [69, -0.3], [70, -0.3], [148, 0.9], [148, 0.9], [148, 0.9], [152, 0.9], [222, 1.42], [222, 1.41], [222, 1.41], [303, 1.39], [303, 1.39], [303, 1.41], [304, 1.5], [304, 1.44], [322, 1.34], [322, 1.34], [325, 1.35], [333, 1.34]]}]}, "structure": {"cell": {"a": 5.934}, "sites": [["In", "4e", 0.2539, 0.2539, 0.2539], ["As", "1a", 0, 0, 0], ["P", "3c", 0, 0.5, 0.5]], "relaxed_in": "r²SCAN+rVV10", "starting_structure": "an ordered model of a disordered alloy, made by putting other elements into a structure from the Materials Project or the Crystallography Open Database and relaxing it with the learned potential PET-OMat"}, "ground_state": {"method": "r²SCAN+rVV10", "program": "dft", "energy_above_hull_meV_per_atom": 4, "magnetic_order": "none"}, "notes_on_the_results": {"notes": ["As a check, a set that samples the zone more coarsely (2 special wavevectors, in supercells of up to 32 atoms) gives a mean coefficient of 4.6 × 10⁻⁶/K and a mean Grüneisen parameter of 0.64. Both sets were chosen by the learned potentials PET-OMAD and PET-MAD, which give 4.7 and 4.5 × 10⁻⁶/K for the mean coefficient, on structures that the potentials relaxed and DFT didn't.", "In the coarser set of wavevectors, the Grüneisen parameters of the groups of modes differ by up to 0.01, and their mean frequencies by up to 1%.", "Modes with a negative Grüneisen parameter, which stiffen as the crystal swells, take 1.3 × 10⁻⁶/K from the mean coefficient, which is 22% of what the rest adds. In the coarser set that share is 22%. They lie at 62 cm⁻¹ on average, with 80% of their kinetic energy on In.", "In DFT the crystal has no imaginary mode at the wavevectors that were calculated for these numbers, near the volume that zero-point motion gives it. It is stable throughout the zone in the learned potentials PET-OMAD, PET-MAD and PET-OMat, on structures that the potentials relaxed and DFT didn't.", "A separate calculation of its harmonic spectrum, by frozen waves, found no imaginary mode at its own wavevectors.", "The remaining notes are on the crystal's structure and ground state.", "At its size, the gap in r²SCAN+rVV10 is typically 20 to 40% too narrow, by our tests, and can be under half the real one."]}, "run_times": {"this_property": ["The learned potential PET-OMAD, relaxation, and quasi-harmonic phonons in supercells (8-atom unit cell): 45 s on 4 vCPUs (Intel Xeon).", "The learned potential PET-MAD, relaxation, and quasi-harmonic phonons in supercells (8-atom unit cell): 64 s on 4 vCPUs (Intel Xeon).", "The learned potential PET-OMat, relaxation, and quasi-harmonic phonons in supercells (8-atom unit cell): 55 s on 4 vCPUs (Intel Xeon).", "r²SCAN+rVV10 single point, 8 runs (8 atoms, 256 k-points): 13 to 18 s each on 4 vCPUs, summing to 2.2 min.", "r²SCAN+rVV10 single point, 56 runs (32 atoms): from 44 s (64 k-points) to 2.0 min (96 k-points) on 16 vCPUs (AMD EPYC), summing to 56 min.", "Together these used 15 vCPU-hours."]}}